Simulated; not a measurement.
{"formula": "GdCdTiSbO7", "space_group": "Imma", "property": "magnetic ground state among collinear orders", "method": {"name": "r²SCAN", "program": "dft", "known_error": "On compounds whose moments are Gd's in our tests, it told rightly whether a magnet has a net moment or is an antiferromagnet in 74 of 88, and gave a net moment to 14 of the 68 antiferromagnets. Its competing phases and elements may have used any of our builds. Put on one zero, their energies agreed within 0.13 meV per atom in nine of ten, but about one magnetic run in fifty ended in another state."}, "notes": ["The moments are spins alone, and a site's is that within a sphere whose radius is about 0.4 of its atom's shortest bond.", "The values with spin–orbit coupling rest on a further run, with no atom moved and the spins started along c. All the others leave it out.", "In a wide-gap oxide of Ti, V, Nb, Ta, Mo or W, the gap in r²SCAN is typically 0 to 15% below the measured edge of absorption, by our tests."], "caution": "Some of these results are doubtful; see the notes after them.", "structure": {"cell": {"a": 7.156, "b": 7.381, "c": 10.197}, "sites": [["Gd", "4a", 0, 0, 0], ["Cd", "4c", 0.25, 0.25, 0.25], ["Ti", "4d", 0.25, 0.25, 0.75], ["Sb", "4b", 0, 0, 0.5], ["O", "4e", 0, 0.25, 0.1266], ["O", "4e", 0, 0.25, 0.4222], ["O", "4e", 0, 0.25, 0.8234], ["O", "16j", 0.203, 0.0567, 0.6223]], "relaxed_in": "r²SCAN", "starting_structure": "a calculated one from the Materials Project"}, "values": {"magnetic_order": "antiferromagnetic", "kind_of_order_is_decided_in_this_method": true, "net_moment_μB_per_formula_unit": 0.0, "site_moments_μB": {"Gd": [6.84, -6.84]}, "with_spin_orbit": {"sizes_of_spin_moments_μB": {"Gd": 6.82}}, "without_it_on_the_same_k_points": {"sizes_of_spin_moments_μB": {"Gd": 6.84}}, "list_of_orders": [{"order": "spins opposed in all of the Gd–Gd pairs at 3.69 Å, none at 6.23 Å and none at 7.16 Å", "energy_meV_per_magnetic_atom": -1.3}, {"order": "spins opposed in all of the Gd–Gd pairs at 3.69 Å, half at 6.23 Å and all at 7.16 Å", "energy_meV_per_magnetic_atom": -1.3}, {"order": "the ground state's order (spins opposed in all of the Gd–Gd pairs at 3.69 Å, all at 6.23 Å and none at 7.16 Å)", "energy_meV_per_magnetic_atom": -1.3}, {"order": "spins opposed in half of the Gd–Gd pairs at 3.69 Å, half at 6.23 Å and none at 7.16 Å", "energy_meV_per_magnetic_atom": -0.7}, {"order": "parallel spins", "energy_meV_per_magnetic_atom": 0}]}, "ground_state": {"method": "r²SCAN", "program": "dft", "energy_above_hull_meV_per_atom": 0}, "notes_on_the_results": {"notes": ["By their coarse meshes of k-points, the list's energies can be several meV off.", "Spins are opposed in all of the Gd–Gd pairs at 3.69 Å. The spins form alternating (011) layers, 3.0 Å apart.", "This is the lowest state found from nine collinear starts. The list's distances and energies, per Gd, are from rougher runs with fewer k-points, on the structure relaxed from parallel spins. With the full k-points, and relaxed only where that promised a gain, this state lies 1.2 meV per Gd below parallel spins. Relaxing this order promised next to no gain, so its structure is the one to which the parallel start relaxed. The list leaves out further states, from −0.7 up."]}}